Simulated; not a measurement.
{"formula": "Rh5PdAl6", "space_group": "Immm", "property": "orbital make-up of the electronic states", "method": {"name": "r²SCAN, with Löwdin's projections of the states", "program": "our DFT code", "known_error": "In our tests on 61 crystals, our DFT code and VASP agreed within 0.05 eV on a centre and 1 point on a share nine times in ten, but another choice of orbitals often changes a share by 10 to 60% of itself, and typically moves a centre by 0.1 eV, or by 0.3 for an early metal's d and 0.7 for a metal's p."}, "notes": ["Our DFT code projects the states on free atoms' orbitals, made orthogonal by Löwdin's method, and our own script averages over energy, so counts and shares are approximate.", "A shell's centre is the mean energy of the middle 80% of its filled states, over all its element's atoms, and its marks are the means around their 10% and 90% points. Its count includes its share of the bonds, so a formally empty shell has one too.", "Energies are from the Fermi level, and states are counted down to −12 eV, or −17 for Al 3p. A shell may have gaps between its marks, so its centre is a mean and needn't be a level. Weight in a distant band can pull a mark far out, and the centre too.", "Densities of states are of both spins, and are converged to about 5%, except beside narrow peaks and in dips. Those at the Fermi level are averaged over about 0.1 eV, so beside a steep edge they take in its tail.", "The rest of the states lies in shells that aren't named, such as most elements' outer s, or in no orbital, as between the atoms. Most metals' empty p shells aren't projected on, so their neighbours' counts and shares take in part of that weight."], "structure": {"cell": {"a": 4.245, "b": 5.935, "c": 12.747}, "sites": [["Rh", "2a", 0, 0, 0], ["Rh", "4i", 0, 0, 0.3332], ["Rh", "4j", 0.5, 0, 0.1649], ["Pd", "2d", 0.5, 0, 0.5], ["Al", "4h", 0, 0.2532, 0.5], ["Al", "8l", 0, 0.2482, 0.1685]], "relaxed_in": "r²SCAN", "starting_structure": "a calculated one from the Alexandria database"}, "values": {"filled_shells": {"Rh 4d": {"electrons_per_atom": 8.5, "centre_eV": -3.52, "lower_mark_eV": -5.9, "upper_mark_eV": -1.9}, "Pd 4d": {"electrons_per_atom": 9.3, "centre_eV": -4.58, "lower_mark_eV": -6.5, "upper_mark_eV": -2.6}, "Al 3p": {"electrons_per_atom": 2.1, "centre_eV": -4.81, "lower_mark_eV": -8.2, "upper_mark_eV": -1.6}}, "states_at_the_fermi_level_per_eV_per_atom": 0.46, "mean_states_per_eV_per_atom_in_ranges_from_the_fermi_level": {"−1.5 to 0 eV": 0.22, "−0.3 to 0 eV": 0.35, "0 to 0.3 eV": 0.5, "0 to 1.5 eV": 0.39}, "shares_at_the_fermi_level_percent": {"Rh 4d": 54, "Al 3p": 28, "Pd 4d": 8, "the rest": 9}, "states_at_the_fermi_level_per_eV_per_atom_of_its_element": {"Rh 4d": 0.6, "Pd 4d": 0.46, "Al 3p": 0.26}}, "ground_state": {"method": "r²SCAN", "program": "our DFT code", "energy_above_hull_meV_per_atom": 32, "magnetic_order": "none"}, "notes_on_the_results": {"notes": ["Within 1.5 eV of the Fermi level the density of states, per eV and atom and averaged over about 0.1 eV, is highest (0.52) at +0.15 eV. It stays above half of that from −0.28 to +1.43 eV. Within 1.5 eV of the Fermi level it is lowest (0.14) at −0.70 eV."]}, "run_times": {"this_property": ["Our DFT code, r²SCAN single point with density of states (12 atoms, 9×9×9 k-mesh, 16×16×16 k-mesh for the density of states): 36 s on 16 vCPUs (AMD EPYC)."]}}